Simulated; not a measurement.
{"material": "amorphous As₄₇Te₅₃", "family": "selector and phase-change alloys", "design": {"base": "Te", "second": "As", "second_percent": 47, "third": null, "third_percent": 0, "fourth": null, "fourth_percent": 0}, "nominal_atomic_percent": {"As": 47.0, "Te": 53.0}, "method": "One cell of this glass. A learned potential (a NEP) made a melt of about 100 atoms at 1400 K. The DFT code then cooled it on r²SCAN+rVV10's own forces, from 1200 to 300 K at 14 K/ps under 0.3 GPa, at Γ, with large-core PAW datasets, a cutoff of 300 eV, a smearing of 0.15 eV, steps of 12 fs and a loose convergence of the electrons. It then relaxed the atoms and the volume at 0 K, with its usual datasets. One cell's values scatter about the glass's. The load was chosen to bring six trial glasses near their measured densities when a learned potential cooled them. So fast a quench leaves more disorder than a real glass has, and the composition may really crystallise or unmix. The DFT code calculated the cells in r²SCAN+rVV10 at Γ, without spin. A cell counts as relaxed if no force is over 0.15 eV/Å. A learned potential proposes how the ions follow a strain or a field, and directions in which it slides are pinned. That can leave one cell's modulus a fifth too high. The moduli are Voigt's averages, an upper bound. Neighbours are counted within 0.4 Å of the sum of their covalent radii but not across four-membered rings, and their means are over the atoms. The mean bond length averages each kind of bond's median. The formation energy is from the elements' crystals, in the same build and at the same cutoff but on their own k-meshes, with no correction. The electrons' responses are plain r²SCAN's. ε∞ and the Born charges are by perturbation theory, on a shifted 2×2×2 mesh. The spectrum is the DFT code's, of independent electrons on a 2×2×2 mesh, with the empty bands raised by HSE06's shift. Tauc's line is fitted where α is 100,000 to 400,000 per cm. The index is at 1550 nm, from that spectrum alone. The index leaves out the defects' absorption, below the Tauc gap or under 0.25 eV in r²SCAN. From that cut up to the foot of the range of Tauc's fit, or to 0.2 eV above the cut if that is higher, ε₂ is capped by a curve of Tauc's form, (1 − cut/E)², which is scaled to meet the spectrum there, so that ε₂ falls to zero with no step. That shape is a choice. The cut, and the share of ε₂ that the cap keeps, are the whole glass's. A nearly gapless cell's index can be a fifth from the others'. In plain r²SCAN this cell's gap is 0.88 eV at Γ, but 0.75 eV on the spectrum's mesh, so a gap at Γ overstates its band gap.", "check_against_measurements": "None of these values has been checked against measurements.", "atoms_in_the_cell": {"As": 48, "Te": 54}, "density_g_per_cm3": 5.265, "youngs_modulus_gpa": null, "mean_coordination": 2.549, "mean_bond_length_angstrom": 2.628, "formation_energy_ev_per_atom": 0.114, "static_dielectric_constant": 22.369, "refractive_index": 3.916, "tauc_gap_ev": 0.997, "bulk_modulus_gpa": null, "shear_modulus_gpa": null, "electronic_dielectric_constant": 14.335, "hse06_gap_between_levels_at_gamma_ev": 1.229, "failures": [], "structure_relaxed_by_dft": {"cubic_cell_side_angstrom": 14.899, "positions_angstrom": {"As": [[14.294, 1.365, 14.341], [5.356, 4.854, 8.087], [5.825, 0.663, 0.752], [1.88, 3.491, 2.304], [9.227, 13.642, 5.978], [11.825, 9.951, 1.297], [9.265, 0.734, 8.694], [1.134, 12.109, 9.909], [6.605, 6.452, 6.696], [11.529, 4.51, 5.336], [5.758, 13.719, 7.686], [12.79, 2.529, 12.738], [1.162, 14.396, 2.628], [5.341, 10.303, 6.854], [0.359, 8.297, 10.999], [14.879, 0.617, 8.288], [8.947, 3.007, 7.662], [3.382, 13.625, 6.853], [14.73, 2.506, 9.826], [9.039, 1.316, 14.163], [8.202, 5.584, 10.413], [10.395, 12.575, 10.515], [10.014, 11.412, 12.738], [7.148, 3.661, 9.269], [11.29, 1.575, 9.857], [3.033, 11.166, 6.781], [2.179, 3.228, 9.923], [14.601, 5.991, 10.483], [8.37, 11.571, 7.185], [8.473, 7.836, 0.936], [9.279, 14.701, 2.456], [0.825, 7.635, 14.705], [4.637, 3.259, 6.324], [1.487, 8.453, 8.778], [12.755, 12.17, 1.912], [7.588, 0.499, 10.551], [1.375, 4.694, 11.819], [4.356, 12.11, 0.952], [2.334, 14.127, 9.081], [14.004, 7.774, 3.631], [14.406, 9.14, 7.464], [12.581, 6.264, 11.846], [0.439, 3.503, 0.197], [8.984, 12.567, 3.753], [2.355, 14.814, 14.483], [4.799, 7.274, 10.358], [2.787, 10.499, 9.136], [5.48, 0.689, 9.227]], "Te": [[9.199, 10.359, 1.191], [5.23, 5.809, 3.003], [10.62, 10.965, 8.416], [8.991, 9.182, 11.739], [6.081, 5.769, 11.999], [7.298, 14.143, 14.016], [13.93, 5.536, 5.014], [5.539, 10.064, 4.241], [3.07, 1.239, 2.989], [10.318, 7.124, 2.672], [2.831, 6.867, 12.137], [9.087, 3.064, 12.124], [6.339, 12.656, 3.488], [10.082, 4.358, 3.128], [10.861, 1.169, 4.175], [7.767, 12.737, 10.446], [12.263, 10.171, 13.54], [7.094, 0.35, 5.996], [4.891, 9.796, 11.415], [4.379, 13.868, 10.837], [0.231, 13.995, 5.079], [13.113, 4.06, 1.552], [13.224, 1.529, 2.903], [1.007, 0.743, 12.343], [1.001, 4.274, 7.809], [10.956, 3.685, 14.27], [12.407, 12.053, 4.533], [14.058, 11.657, 8.219], [6.41, 9.588, 13.717], [2.659, 12.264, 3.011], [12.522, 8.482, 10.442], [11.754, 0.193, 12.064], [6.337, 3.672, 4.314], [10.902, 4.528, 8.725], [8.802, 9.692, 5.308], [7.378, 2.8, 0.689], [10.22, 6.321, 6.711], [0.506, 10.052, 0.811], [2.815, 4.953, 5.539], [0.005, 11.673, 13.52], [4.176, 1.581, 13.797], [7.622, 7.665, 8.785], [13.241, 6.819, 14.431], [3.992, 4.397, 0.957], [0.799, 9.177, 5.141], [9.747, 7.243, 13.537], [2.904, 12.367, 13.574], [1.28, 6.963, 2.29], [12.304, 0.224, 7.845], [10.963, 13.725, 0.748], [11.588, 9.499, 5.326], [4.492, 9.499, 0.852], [4.336, 7.85, 6.446], [0.979, 1.77, 6.135]]}}, "notes_on_the_results": {"why_null": "Values of youngs_modulus_gpa, bulk_modulus_gpa and shear_modulus_gpa that aren't known to be sound are left out."}, "run_times": ["melt and quench on a learned NEP in LAMMPS, and an anneal on PET-MAD-S 1.6, of which only 4 hot melts are used here, 6 runs (98 to 102 atoms): 1,004 to 1,055 s each on 4 vCPUs (AMD EPYC).", "r²SCAN+rVV10 dynamics in the DFT code, for one of a quench's four stages, 16 runs (98 to 102 atoms): 143 to 299 s each on one H100.", "r²SCAN+rVV10 relaxation, 4 runs (98 to 102 atoms): 186 to 435 s each on 8 vCPUs (Intel Xeon).", "r²SCAN optical spectrum and HSE06 levels in the DFT code, 4 runs (98 to 102 atoms): 145 to 288 s each on 16 vCPUs (AMD EPYC, Intel Xeon).", "r²SCAN+rVV10 elastic constants in the DFT code, with the ions' moves proposed by the learned potential PET-MAD-S 1.6, 4 runs (98 to 102 atoms): 297 to 461 s each on 16 vCPUs (AMD EPYC, Intel Xeon).", "r²SCAN response to a field in the DFT code, 4 runs (98 to 102 atoms): 21 to 29 s each on one H100.", "r²SCAN+rVV10 force constants in the DFT code, along moves proposed by the learned potential PET-MAD-S 1.6, 4 runs (98 to 102 atoms): 168 to 292 s each on 16 vCPUs (AMD EPYC, Intel Xeon)."]}